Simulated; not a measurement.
{"formula": "Cs3BaPb2F9", "space_group": "P-3m1", "property": "relaxed structure and formation energy", "method": {"name": "r²SCAN", "program": "dft", "known_error": "On oxides and halides in our tests, it missed measured formation enthalpies by 0.07 eV per atom and volumes by 1% on average. Its competing phases and elements may have used any of our builds. Put on one zero, their energies agreed within 0.13 meV per atom in nine of ten, but about one magnetic run in fifty ended in another state."}, "notes": ["A learned potential took the relaxation's first steps, and DFT finished it. No distortion of lower symmetry was looked for, except any that an order of spins or orbitals brings, so the crystal may be unstable against one.", "The values with spin–orbit coupling rest on a further run, with no atom moved. All the others leave it out. In our tests on four compounds of Pb, formation energies lay 0.12 eV per atom below measured enthalpies on average without the coupling, and 0.03 below with it.", "The hull is built from a list of measured and predicted phases of these elements, in the same method. Most of those were relaxed by a learned potential and then loosely by DFT, which in a few left the potential's cell as it was.", "Without spin–orbit coupling, which lowers free atoms of Tl, Pb, Bi and Po, the cohesive energy is too high.", "A label such as Cs1 counts that element's sites, in the structure's order.", "The formation energy is relative to bcc Cs, bcc Ba, fcc Pb and F₂ molecules.", "Our list of phases has no other structure of this formula, so none was compared.", "Without spin–orbit coupling, the gap in r²SCAN of a halide of Tl or Pb is typically about 10% too narrow.", "With spin–orbit coupling a gap in r²SCAN is usually too narrow, so it needn't be nearer the real one than the gap without."], "structure": {"cell": {"a": 6.879, "c": 8.705}, "sites": [["Cs", "1a", 0, 0, 0], ["Cs", "2d", "1/3", "2/3", 0.2908], ["Ba", "1b", 0, 0, 0.5], ["Pb", "2d", "1/3", "2/3", 0.8333], ["F", "3e", 0.5, 0, 0], ["F", "6i", 0.1659, 0.8341, 0.6828]], "relaxed_in": "r²SCAN", "before_relaxation": {"source": "a calculated one from the Alexandria database", "space_group": "P-3m1", "cell": {"a": 6.998, "c": 8.771}, "sites": [["Cs", "1a", 0, 0, 0], ["Cs", "2d", "1/3", "2/3", 0.2925], ["Ba", "1b", 0, 0, 0.5], ["Pb", "2d", "1/3", "2/3", 0.833], ["F", "3e", 0.5, 0, 0], ["F", "6i", 0.1671, 0.8329, 0.681]]}}, "values": {"formation_energy_eV_per_atom": -2.983, "energy_above_hull_meV_per_atom": 40, "cohesive_energy_eV_per_atom": 4.16, "band_gap_eV": 4.35, "gap_is_direct": true, "least_direct_gap_eV": 4.35, "density_g_per_cm3": 5.22, "volume_Å3_per_atom": 23.78, "magnetic_order": "none", "formation_energy_with_spin_orbit_eV_per_atom": -2.935, "band_gap_with_spin_orbit_eV": 3.55, "least_direct_gap_with_spin_orbit_eV": 3.55, "dimensions_of_bonding": 3, "is_polar": false, "nearest_neighbours_Å": {"Pb–F": 2.39, "Ba–F": 2.54, "Cs–F": 3.22}, "neighbours": {"Cs1": "12 F (6 at 3.40 and 6 at 3.44 Å) [CsF₁₂ cuboctahedron]", "Cs2": "9 F (3 at 3.22 and 6 at 3.45 Å) [3 more F at 3.95 Å]", "Ba": "6 F at 2.54 Å [BaF₆ octahedron, angles 85 to 95°]", "Pb": "6 F (3 at 2.39 and 3 at 2.46 Å) [PbF₆ octahedron]", "F1": "2 Pb at 2.46 Å (180° apart) and 4 Cs (2 at 3.22 and 2 at 3.44 Å)", "F2": "1 Pb at 2.39 Å, 1 Ba at 2.54 Å and 3 Cs (1 at 3.40 and 2 at 3.45 Å)"}, "shortest_distances_of_other_pairs_Å": {"Cs–Pb": 3.98}, "lowest_mixture_of_other_formulas": [{"formula": "CsPbF3", "space_group": "Pnma", "share_of_atoms": 0.667, "formation_energy_eV_per_atom": -2.709, "structure_is_by_analogy": true}, {"formula": "BaF2", "space_group": "Fm-3m", "share_of_atoms": 0.2, "formation_energy_eV_per_atom": -4.183, "structure_is_from": "the Materials Project"}, {"formula": "CsF", "space_group": "Fm-3m", "share_of_atoms": 0.133, "formation_energy_eV_per_atom": -2.856, "structure_is_from": "the Materials Project"}], "energy_above_that_mixture_meV_per_atom": 40}, "notes_on_the_results": {"notes": ["Through its 6 F, Ba shares corners with 6 Pb. Through its 6 F, Pb shares corners with 3 Ba and 3 Pb (Pb–F–Pb 180°). That count leaves out Cs.", "The CsPbF₃ in the mixture lies 12 meV per atom below a measured form, which is in space group Pm-3m (COD 1525673).", "No moments survive from a start with parallel spins.", "The band gap is direct, at Γ."]}, "run_times": {"relaxation_and_ground_state": ["The learned potential PET-MAD, first guess at the structure, which DFT may not use (15 atoms): 11 s on 4 vCPUs (AMD EPYC).", "r²SCAN single point, 3 runs (15 atoms): from 10 s (18 k-points) to 13 s (144 k-points) on 4 vCPUs, summing to 34 s.", "r²SCAN relaxation (15 atoms, 36 k-points, 6 steps): 21 s on 4 vCPUs (Intel Xeon).", "r²SCAN single point with band energies, 2 runs (15 atoms, 36 k-points): 14 s (bands at 24 k-points) and 14 s (bands at 14 k-points) on 4 vCPUs (Intel Xeon).", "r²SCAN+SOC single point with band energies, 2 runs (15 atoms, 18 k-points): 10 s (with a search for the band edges over many further k-points) and 11 s (bands at 8 k-points) on 16 vCPUs (Intel Xeon).", "Together these used 12 vCPU-minutes."]}}